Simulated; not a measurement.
{"formula": "Ca2CuF8", "space_group": "C2/m", "property": "relaxed structure and formation energy", "method": {"name": "r²SCAN", "program": "dft", "known_error": "On oxides and halides in our tests, it missed measured formation enthalpies by 0.07 eV per atom and volumes by 1% on average. Its competing phases and elements may have used any of our builds. Put on one zero, their energies agreed within 0.13 meV per atom in nine of ten, but about one magnetic run in fifty ended in another state."}, "notes": ["The hull is built from a list of measured and predicted phases of these elements, in the same method. Most of those were relaxed by a learned potential and then loosely by DFT, which in a few left the potential's cell as it was.", "In our tests the cohesive energies of 22 transition metals missed by 0.4 eV per atom on average, and a compound carries its elements' errors in proportion.", "A label such as F1 counts that element's sites, in the structure's order.", "The formation energy is relative to fcc Ca, fcc Cu and F₂ molecules.", "Our list of phases has no other structure of this formula, so none was compared.", "Its gap is called direct or indirect in the zone of the magnetic cell, which is twice as large as the crystal's primitive cell and folds its bands.", "r²SCAN can choose the wrong magnetic order, or give one to a crystal that really has none."], "caution": "Some of these results are doubtful; see the notes after them.", "structure": {"cell": {"a": 9.458, "b": 7.185, "c": 4.435, "beta": 110.17}, "sites": [["Ca", "4i", 0.3409, 0, 0.6407], ["Cu", "2a", 0, 0, 0], ["F", "4i", 0.1124, 0, 0.7626], ["F", "4i", 0.4082, 0, 0.1903], ["F", "8j", 0.1301, 0.177, 0.2621]], "relaxed_in": "r²SCAN", "before_relaxation": {"source": "a calculated one from the Alexandria database", "space_group": "C2/m", "cell": {"a": 9.615, "b": 7.301, "c": 4.5, "beta": 110.14}, "sites": [["Ca", "4i", 0.3405, 0, 0.6421], ["Cu", "2a", 0, 0, 0], ["F", "4i", 0.1136, 0, 0.7611], ["F", "4i", 0.4103, 0, 0.1932], ["F", "8j", 0.1324, 0.1778, 0.2644]]}}, "values": {"formation_energy_eV_per_atom": -2.884, "energy_above_hull_meV_per_atom": 40, "cohesive_energy_eV_per_atom": 4.26, "band_gap_eV": 0.36, "gap_is_direct": false, "least_direct_gap_eV": 0.39, "density_g_per_cm3": 3.47, "volume_Å3_per_atom": 12.86, "magnetic_order": "antiferromagnetic", "kind_of_order_is_decided_in_this_method": true, "net_moment_μB_per_formula_unit": 0.0, "dimensions_of_bonding": 3, "is_polar": false, "nearest_neighbours_Å": {"Cu–F": 1.74, "Ca–F": 2.23}, "neighbours": {"Ca": "8 F at 2.23 to 2.47 Å [CaF₈ triangular dodecahedron]", "Cu": "6 F (2 at 1.74 and 4 at 1.87 Å) [CuF₆ octahedron, angles 86 to 94°]", "F1": "1 Cu at 1.74 Å and 1 Ca at 2.40 Å", "F2": "3 Ca (1 at 2.23 and 2 at 2.30 Å)", "F3": "1 Cu at 1.87 Å and 2 Ca at 2.36 and 2.47 Å"}, "shortest_distances_of_other_pairs_Å": {"Ca–Cu": 3.49, "Ca–Ca": 3.55}, "lowest_mixture_of_other_formulas": [{"formula": "CaF2", "space_group": "Fm-3m", "share_of_atoms": 0.545, "formation_energy_eV_per_atom": -4.245, "structure_is_from": "the Materials Project"}, {"formula": "CuF3", "space_group": "R-3c", "share_of_atoms": 0.364, "formation_energy_eV_per_atom": -1.662, "structure_is_from": "our own calculations"}, {"formula": "F2", "space_group": "C2/c", "share_of_atoms": 0.091, "formation_energy_eV_per_atom": -0.048, "structure_is_from": "the Materials Project"}], "energy_above_that_mixture_meV_per_atom": 40}, "notes_on_the_results": {"notes": ["A learned potential took the relaxation's first steps, and DFT finished it. Its relaxation looked for no distortion of lower symmetry, except any that an order of spins or orbitals brings. A separate calculation of its harmonic phonons, in the same method, gave an imaginary mode. That may mean that the crystal would distort at 0 K, but in a metal or a magnet it can also be only an error of that calculation. These values are for the structure as given.", "Through its 8 F, Ca shares edges with 4 Ca and 1 Cu, and corners with 2 Ca and 3 Cu. Through its 6 F, Cu shares edges with 2 Ca, and corners with 6 Ca.", "The relaxed crystal is itself among the listed phases, one from Alexandria.", "Without a U, the gap in r²SCAN of a compound with moments on an open d shell can be several times too narrow."]}, "run_times": {"relaxation_and_ground_state": ["The learned potential PET-MAD, first guess at the structure, which DFT may not use (11 atoms): 21 s on 4 vCPUs (AMD EPYC).", "r²SCAN single point, 6 runs (11 atoms): from 8 s (96 k-points, light settings) to 15 s (108 k-points, spin-polarised, light settings) on 4 vCPUs (AMD EPYC), summing to 78 s.", "r²SCAN single point, 7 runs (spin-polarised): from 6 s (22 atoms, 48 k-points, light settings) to 18 s (22 atoms, 144 k-points) on 16 vCPUs (AMD EPYC), summing to 70 s.", "r²SCAN relaxation (11 atoms, 147 k-points, spin-polarised, 6 steps): 23 s on 16 vCPUs (AMD EPYC).", "r²SCAN single point with band energies, 3 runs (22 atoms, 144 k-points, spin-polarised): from 20 s (bands at 8 k-points) to 49 s (bands at 149 k-points) on 16 vCPUs (AMD EPYC), summing to 90 s.", "Together these used 55 vCPU-minutes."]}}